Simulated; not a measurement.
{"material": "amorphous Y₂O₃", "defect": "H in place of O", "method": "These results are calculated by density functional theory, in the hybrid HSE06 unless a key names another functional. The film is modelled by 6 periodic cells, with no surface, which were chosen from 12 for a low energy and a wide gap. First the learned potential PET-MAD-S 1.6 quenched them from the melt at about 600 K/ps, with springs to keep hot anions from pairing. r²SCAN then aged each by keeping whichever of over 100 local disturbances lowered it, and r²SCAN+rVV10 relaxed it to zero stress. Plain r²SCAN then relaxed its atoms once more. Each site is a random O atom of a cell. The film only relaxes about the defect, and isn't melted or annealed with it, so an impurity that was there during growth may be bonded otherwise. Our plane-wave PAW DFT code relaxed each charge at fixed volume and spin, first in r²SCAN (500 eV) from distorted starts and from the neighbouring charges' structures, and then in HSE06 (450 eV) from the best of those, at the k-point (¼, ¼, ¼), with Γ too for the band edges. Spin–orbit coupling and zero-point motion are left out. Charged cells have Kumagai and Oba's correction, and vertical levels that of Gake et al., both in our own code, with the film's dielectric constants from perturbation theory in r²SCAN, at Γ in one to three of its cells.", "known_error": "In our tests, mostly on vacancies, H and main-group guests in oxides and nitrides, a site's thermodynamic level in HSE06 moved by 0.05 eV in VASP at the same structures (root mean square), by 0.2 in a cell four times as large, and by 0.2 with 60% more starts, which moved a mean of six sites by 0.1. Most hardly moved, and a few by 1 eV or more. Those starts moved HSE06's vertical levels by 0.4 eV, and formation energies in both HSE06 and r²SCAN by 0.2, apart from two sites in Si₃N₄. Where we compared them, HSE06's gaps of such cells lay from about 1.5 eV under measured ones (SiO₂ and AlN) to about 1 over (Nb₂O₅), so whether a level near an edge is in a real film's gap isn't settled.", "check_against_measurements": "In HSE06, eleven vertical levels in amorphous oxides were 0.9 eV from measured absorption, photoemission and detrapping energies (root mean square), which misses our bar of 0.6, though an absorption also has the attraction that these leave out. The error in a change was 1.2 eV, against 2.1 for predicting none. HSE06's thermodynamic levels in two silicate glasses failed against redox potentials in melts: under 80% of pairs were in order, and changes were worse than predicting none. A melt compensates each charge and these cells don't, and the errors follow the defect's charge, by about 1 eV for each unit.", "definitions": "A level is the Fermi level at which two relaxed charges are equal in energy, whatever barrier lies between them. A vertical level keeps the atoms of its first charge, and has no attraction between electron and hole. Each method's edges are its own highest filled and lowest empty levels of the same cell with nothing added. They can be tail states, and they and the film's own traps can lie on the miscoordinated atoms that a fast quench leaves. U is the level at which a charge gains an electron less that at which it loses one. It is given only at sites where every carrier is on or beside the defect, so its mean needn't be the difference of the mean levels. A carrier counts as spread if under about half of it lies in a sphere of 15 atoms' volume. So small a cell can't hold a shallow, hydrogen-like state. A state with no unpaired electron is spin-restricted. Each method has its own state of each charge, which is the lowest that it found, except that one with a spread carrier has to be 0.7 eV lower to count, and one with a carrier trapped elsewhere 0.5 eV. Charges that weren't tried can be lower, as the film itself can trap further carriers. A bond is any contact within 0.45 Å of the covalent radii's sum that no third atom bridges at over 80°. Formation energies have the Fermi level at the method's own valence edge, and exchange atoms with H₂ molecules and O₂ molecules. They leave out what the glass itself gained, where undoing the defect shows a gain. An atom's spin or share is that in its Voronoi cell.", "charges_tried": ["+1", "0", "−1"], "site": "2 of 6", "place_angstrom": [5.26, 3.22, 8.71], "bonds_of_the_O_that_was_there_in_r2scan": "Y at 2.16, Y at 2.19, Y at 2.25, Y at 2.42 Å", "the_host_cells_atoms_by_number_of_bonds_in_r2scan": {"O": {"3": 4, "4": 47, "5": 11, "6": 1}, "Y": {"5": 3, "6": 27, "7": 12}}, "structure_before_relaxing_made_from_the_r2scan_host": {"lattice_angstrom": [[11.455, 0.092, 0.089], [0.092, 11.572, -0.126], [0.09, -0.124, 11.455]], "positions_angstrom": {"O1": [4.15, 7.59, 1.45], "O2": [3.32, 0.15, 6.39], "O3": [8.5, 4.75, 6.51], "O4": [3.83, 10.41, 1.2], "O5": [8.92, -0.12, 9.25], "O6": [6.04, 8.79, 7.03], "O7": [9.26, 0.54, 0.74], "O8": [3.21, 8.21, 4.24], "O9": [7.37, 13.41, 3.68], "O10": [1.26, 9.61, 11.35], "O11": [6.5, 11.57, 6.21], "O12": [5.16, 11.05, 3.72], "O13": [8.3, 5.73, 9.24], "O14": [3.01, 2.7, 5.67], "O15": [9.29, 10.28, 6.3], "O16": [1.17, 6.9, 1.52], "O17": [6.45, 7.54, 3.89], "O18": [9.6, 9.3, 11.13], "O19": [0.4, 8.62, 5.49], "O20": [8.01, 2.88, 9.54], "O21": [9.29, 7.41, 6.0], "O22": [3.98, 9.68, 9.86], "O23": [5.86, 2.96, 6.08], "O24": [3.63, 4.9, 2.21], "O25": [6.92, 2.19, 1.05], "O26": [11.32, 3.53, 6.54], "O27": [2.97, 9.13, 7.36], "O28": [8.6, 8.38, 8.49], "O29": [8.04, 9.95, 3.77], "O30": [5.69, 5.8, 7.68], "O31": [11.65, 6.33, 7.05], "O32": [6.07, 7.44, 9.97], "O33": [3.59, 5.32, 4.93], "O34": [9.76, 6.69, 3.42], "O35": [2.46, 3.6, 8.33], "O36": [0.7, 0.8, 0.2], "O37": [7.3, 8.3, 1.05], "O38": [4.67, 4.47, 11.12], "O39": [4.44, 2.32, 3.11], "O40": [-0.59, 4.27, 9.55], "O41": [10.25, 3.59, 0.99], "O42": [6.17, 0.18, 9.04], "O43": [7.22, 5.12, 11.94], "O44": [0.8, 5.19, 4.1], "O45": [1.7, 10.59, 3.31], "O46": [2.89, 6.92, 9.91], "O47": [2.9, 0.8, 9.14], "O48": [0.15, 7.43, 9.55], "O49": [6.61, 10.89, 0.46], "O50": [6.46, 4.93, 3.2], "O51": [9.55, 3.8, 3.85], "O52": [9.9, 0.8, 3.59], "O53": [0.5, 0.48, 5.97], "O54": [8.9, 1.73, 6.65], "O55": [0.16, 10.06, 8.44], "O56": [1.88, 4.11, 11.0], "O57": [9.65, 6.49, 0.62], "O58": [10.59, 9.57, 2.28], "O59": [4.03, 1.57, 0.29], "O60": [0.95, 2.18, 3.07], "O61": [2.92, 6.2, 7.37], "O62": [-0.2, 1.56, 8.88], "Y63": [9.75, 3.48, 7.99], "Y64": [6.03, 9.42, 4.78], "Y65": [4.6, 6.49, 3.45], "Y66": [7.4, 3.78, 4.8], "Y67": [0.33, 2.67, 10.79], "Y68": [7.76, 6.56, 2.3], "Y69": [6.23, 4.97, 9.73], "Y70": [1.9, -1.37, 5.56], "Y71": [1.86, 8.81, 9.34], "Y72": [5.47, 3.79, 1.54], "Y73": [1.27, 5.49, 8.82], "Y74": [7.63, 10.21, 7.83], "Y75": [5.14, 0.53, 1.92], "Y76": [10.67, 8.26, 7.6], "Y77": [8.28, 7.58, 10.51], "Y78": [7.5, 0.82, 10.76], "Y79": [4.35, 10.89, 8.0], "Y80": [6.79, 1.95, 7.79], "Y81": [10.51, 11.75, 7.42], "Y82": [4.1, 4.32, 6.89], "Y83": [-0.35, 5.28, 2.22], "Y84": [9.95, 8.81, 4.38], "Y85": [8.99, 4.65, -0.48], "Y86": [1.83, 1.78, 7.3], "Y87": [1.93, 6.74, 5.53], "Y88": [11.24, 8.05, 11.92], "Y89": [11.06, 2.31, 4.8], "Y90": [4.47, 7.55, 8.27], "Y91": [2.95, 5.94, 0.39], "Y92": [11.67, 0.2, 2.39], "Y93": [2.51, 8.91, 2.22], "Y94": [10.78, 11.05, 10.46], "Y95": [3.64, 2.83, 10.08], "Y96": [8.29, 11.86, 4.87], "Y97": [7.64, 6.74, 7.28], "Y98": [2.63, 3.6, 3.69], "Y99": [5.28, 8.99, 0.15], "Y100": [8.83, 2.24, 2.2], "Y101": [10.34, 5.51, 5.44], "Y102": [4.73, 1.3, 5.06], "Y103": [2.81, -0.21, 11.18], "Y104": [8.48, 10.14, 1.53], "H105": [5.26, 3.22, 8.71]}}, "gap_in_hse06_ev": 5.22, "gap_in_r2scan_ev": 4.22, "levels": [{"charges": "+1/0", "above_valence_edge_in_hse06_ev": 4.46, "below_conduction_edge_in_hse06_ev": 0.76, "above_valence_edge_in_r2scan_ev": 3.65, "notes_on_hse06": ["Here the spin changes on the atoms beside the H, and hardly on the H itself."]}, {"charges": "0/−1", "above_valence_edge_in_hse06_ev": 4.65, "below_conduction_edge_in_hse06_ev": 0.57, "above_valence_edge_in_r2scan_ev": 3.8, "notes_on_hse06": ["Here the spin changes on the atoms beside the H, and hardly on the H itself."]}], "vertical_levels": [{"from_charge": "0", "to_charge": "+1", "above_valence_edge_in_hse06_ev": 3.26, "below_conduction_edge_in_hse06_ev": 1.96}, {"from_charge": "−1", "to_charge": "0", "above_valence_edge_in_hse06_ev": 3.55, "below_conduction_edge_in_hse06_ev": 1.67}], "u_by_charge_in_hse06_ev": {"0": 0.19}, "gained_by_the_glass_itself_in_r2scan_ev": 0.02, "states_in_hse06": [{"charge": "+1", "unpaired_electrons": 0, "lowest_of_the_charges_tried_at_fermi_levels": "below 4.46 eV", "formation_energy_in_hse06_ev": 1.06, "formation_energy_in_r2scan_ev": 2.05, "correction_included_in_hse06_ev": 0.07, "bonds_of_the_added_H": "Y at 2.22, Y at 2.32, Y at 2.42, Y at 2.61 Å", "unpaired_electrons_tried_in_either_method": [0], "starts": {"HSE06": 1, "r²SCAN": 11}, "largest_force_ev_per_angstrom": 0.021, "relaxed_positions_of_atoms_that_moved_over_0.15_angstrom": {"O20": [8.07, 2.77, 9.43], "O25": [7.33, 2.69, 0.77], "O35": [2.62, 3.64, 8.29], "O43": [7.12, 5.4, 11.87], "O49": [6.59, 11.05, 0.58], "Y69": [6.08, 5.3, 9.83], "Y75": [4.98, 0.43, 2.0], "Y85": [8.78, 4.49, -0.42]}}, {"charge": "0", "unpaired_electrons": 1, "carriers": "on or beside the defect", "lowest_of_the_charges_tried_at_fermi_levels": "above 4.46 eV and below 4.65 eV", "formation_energy_in_hse06_ev": 5.52, "formation_energy_in_r2scan_ev": 5.7, "bonds_of_the_added_H": "Y at 2.20, Y at 2.28, Y at 2.32, Y at 2.53 Å", "atoms_with_most_spin": [{"atom": "Y80", "spin": 0.19, "from_the_added_atom_angstrom": 2.3, "bonds": "O at 2.20, O at 2.26, H at 2.28, O at 2.28, O at 2.42, O at 2.43 Å"}, {"atom": "Y79", "spin": 0.15, "from_the_added_atom_angstrom": 4.1, "bonds": "O at 2.16, O at 2.22, O at 2.28, O at 2.28, O at 2.40, O at 2.92 Å"}, {"atom": "H105", "spin": 0.12}], "unpaired_electrons_tried_in_either_method": [1], "starts": {"HSE06": 1, "r²SCAN": 19}, "largest_force_ev_per_angstrom": 0.012, "relaxed_positions_of_atoms_that_moved_over_0.15_angstrom": {"O6": [6.15, 8.71, 6.96], "O12": [5.06, 11.04, 3.84], "O20": [8.03, 2.76, 9.43], "O25": [7.35, 2.71, 0.76], "O32": [6.04, 7.58, 9.92], "O43": [7.13, 5.43, 11.84], "O47": [2.78, 0.84, 9.23], "O49": [6.61, 11.06, 0.62], "Y69": [6.07, 5.33, 9.82], "Y75": [5.01, 0.44, 2.05], "Y79": [4.33, 11.09, 8.07], "Y85": [8.77, 4.48, -0.44], "Y90": [4.45, 7.63, 8.13], "H105": [5.34, 3.4, 8.76]}}, {"charge": "−1", "unpaired_electrons": 0, "carriers": "on or beside the defect", "lowest_of_the_charges_tried_at_fermi_levels": "above 4.65 eV", "formation_energy_in_hse06_ev": 10.17, "formation_energy_in_r2scan_ev": 9.5, "correction_included_in_hse06_ev": 0.06, "bonds_of_the_added_H": "Y at 2.14, Y at 2.24, Y at 2.24, Y at 2.43 Å", "other_minima": [{"uncorrected_energy_over_this_in_hse06_ev": 0.3, "unpaired_electrons": 2, "carriers": "some trapped elsewhere in the film"}], "unpaired_electrons_tried_in_either_method": [0, 2], "starts": {"HSE06": 2, "r²SCAN": 19}, "largest_force_ev_per_angstrom": 0.029, "relaxed_positions_of_atoms_that_moved_over_0.15_angstrom": {"O12": [5.07, 11.04, 3.89], "O16": [1.25, 7.15, 1.57], "O20": [8.02, 2.75, 9.43], "O25": [7.34, 2.67, 0.78], "O26": [11.42, 3.42, 6.74], "O35": [2.14, 3.45, 9.12], "O36": [0.74, 0.9, 0.32], "O38": [4.57, 4.32, 11.06], "O43": [7.13, 5.37, 11.85], "O47": [2.77, 0.65, 9.27], "O49": [6.61, 11.03, 0.63], "O56": [1.37, 4.43, 11.96], "O59": [4.18, 1.52, 0.29], "O60": [1.02, 2.1, 3.18], "O61": [2.85, 6.02, 7.36], "O62": [-0.25, 1.43, 9.08], "Y67": [0.5, 2.81, 10.78], "Y69": [6.07, 5.32, 9.87], "Y73": [1.13, 5.54, 8.76], "Y75": [5.05, 0.44, 2.09], "Y83": [-0.2, 5.24, 2.0], "Y85": [8.79, 4.42, -0.43], "Y95": [3.95, 2.53, 9.88], "Y101": [10.29, 5.58, 5.29], "Y102": [4.62, 1.3, 5.27], "H105": [5.45, 3.51, 8.71]}}]}